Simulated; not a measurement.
{"material": "amorphous SiO₂/largely crystalline HfO₂ with an oxide layer of 50% U and 50% Zr", "family": "dipole layers between amorphous silica and largely crystalline hafnia", "design": {"dopant": "U", "codopant": "Zr", "share": 50}, "added_cations_1e14_per_cm2": {"U": 3.63, "Zr": 3.63}, "method": "Learned potentials made this structure. NEP89 quenched the two films, and PET-MAD relaxed them, and then, with every mass set to 25 u, melted the middle of the stack at 5000 K, held it at 3200 K for 4.5 ps, cooled it to 1400 K in 9 ps and then to 100 K, and relaxed it. r²SCAN at 500 eV (PAW, Γ point, dipole correction) then relaxed it for up to 12 steps, towards 0.12 eV/Å. Atoms tagged 0 stayed where the potentials put them, and those tagged 2 moved as one body. The undoped stacks' and crystalline oxides' values were calculated beforehand in the DFT code, with the same PAW files. A threshold shift is the vacuum step of a blank, which is the same stack with a layer of HfO₂, less this stack's.", "check_against_measurements": "This method missed its check: for six elements, differences between mean shifts were 0.32 V off, where 0.25 was allowed and predicting no change gives 0.44. That supports a large change's direction, and not its size. The other quantities are unchecked. No measured shift was compared for U. No measured shift was compared for Zr.", "limits": "There is no silicon channel, gate metal or fixed charge, and the layer was put at the interface by hand. The potentials have no explicit long-range electrostatics. PET-MAD's energies favour large dipoles more than r²SCAN's do, so it probably exaggerates differences between layers. The slab's free faces can set its gap. The melt's height is fixed by an assumed volume for each oxide, which the added thickness mostly repeats.", "note": "This is one small glass. Its step scatters from glass to glass by 0.6 to 1.2 V, depending on the layer, so only the mean of many is a prediction. A state's shares are as the DFT code divides it among the atoms, and another division would give other shares.", "zero_of_the_shifts": "The blank only adds HfO₂ to HfO₂, which should shift nothing, yet its vacuum step lies 0.26 ± 0.05 V from that of the stack with no layer, for an unknown cause. So the zero of these shifts is unsure by about that much, and those from the blank were mostly more negative than the measured ones. This layer's mean shift is negative from the blank and positive from the stack with no layer, so the calculation doesn't show which way it moves a threshold.", "threshold_shift_of_all_cells_V": {"mean": -0.184, "standard_error": 0.067, "cells": 123, "mean_from_the_stack_with_no_layer": 0.084}, "r2SCAN": {"vacuum_step_hafnia_less_silica_eV": 0.016, "slab_gap_eV": 0.931, "highest_filled_state_shares": {"O": 0.95, "Si": 0.0, "Hf": 0.05, "U": 0.0, "Zr": 0.0}, "lowest_empty_state_shares": {"O": 0.11, "Si": 0.01, "Hf": 0.0, "U": 0.88, "Zr": 0.0}, "threshold_shift_V": -1.412, "largest_force_left_eV_per_angstrom": 0.347, "dopants": {"U": {"effective_coordination_number": 4.81, "oxygen_bond_angstrom": 2.042, "share_of_its_oxygens_on_Si": 0.35, "share_of_its_oxygens_on_Hf": 0.5}, "Zr": {"effective_coordination_number": 4.82, "oxygen_bond_angstrom": 2.044, "share_of_its_oxygens_on_Si": 0.17, "share_of_its_oxygens_on_Hf": 0.61}}, "Si_O_Si_bridges": 42, "oxygens_on_one_Si": 12, "O_O_bonds": 0}, "structure_from_the_learned_potentials": {"cell_angstrom": [10.5, 10.5, 30.0], "elements": "O O Si O Si O O O O O Si Si O O O O O O O Si O O Si O O O O O Si O O O O Si O Si O Si O O Si O O O Si O O O Si O Si Si Si Si Si O O O O O O O O O Si Si Si Si O Si O Si O O O Hf O O O O O O O Hf Hf O O O O O Hf Hf O O O O O O Hf Hf O O Hf O Hf O O Hf Hf O Hf Hf O O Hf O Hf O O Hf O O O O O O Hf O Hf O O Hf O O O Hf O Hf Hf O O Hf Hf O O O O O O O O O O O U O O O O Zr Zr O O O Zr O Zr U U O U O", "tags": "1110110010000111110001001100101010111010100110110100000000110000011111112122121211122221112122111121111112211221122212222121222211221112112221121111111111111111111111111111", "positions_angstrom": [[4.254, 3.762, 10.234], [10.478, 3.871, 9.654], [2.042, 0.63, 9.517], [2.556, 7.418, 8.729], [0.525, 2.888, 10.895], [10.231, 2.61, 12.341], [2.048, 0.667, 7.902], [3.734, 3.728, 5.968], [1.716, 9.577, 9.852], [0.396, 8.59, 7.684], [4.088, 7.032, 8.378], [5.14, 9.681, 6.849], [4.251, 5.845, 7.291], [4.587, 2.222, 12.361], [7.342, 2.093, 16.482], [5.769, 5.099, 11.863], [0.11, 7.666, 10.061], [0.685, 6.114, 12.004], [7.866, 5.01, 7.579], [4.957, 4.532, 6.653], [5.914, 10.472, 8.051], [8.104, 0.097, 9.4], [1.022, 4.642, 8.542], [4.654, 8.32, 7.589], [5.938, 1.711, 10.088], [6.47, 8.844, 10.228], [7.579, 8.41, 7.88], [7.849, 2.363, 8.319], [8.61, 2.788, 12.428], [9.134, 9.117, 5.807], [3.192, 4.412, 13.767], [1.551, 3.405, 7.63], [7.209, 4.357, 9.912], [1.189, 8.236, 9.032], [4.941, 1.519, 15.237], [1.832, 5.277, 11.28], [10.18, 7.779, 14.094], [7.139, 3.821, 8.399], [3.325, 5.855, 11.691], [9.204, 5.132, 5.436], [4.571, 5.243, 10.789], [6.347, 9.361, 5.774], [3.873, 10.435, 6.176], [1.976, 5.318, 9.64], [5.995, 9.292, 17.338], [7.524, 7.031, 5.693], [7.697, 6.699, 11.154], [0.848, 1.485, 10.195], [2.306, 0.413, 6.318], [3.416, 1.214, 10.126], [7.704, 5.474, 6.031], [7.001, 9.549, 8.874], [0.225, 5.644, 5.824], [2.143, 3.384, 6.088], [7.676, 8.526, 6.254], [5.615, 3.677, 7.869], [6.231, 4.824, 5.624], [2.024, 1.841, 5.585], [4.845, 6.405, 9.678], [8.224, 2.011, 11.086], [0.423, 7.21, 5.368], [0.58, 5.734, 7.418], [1.295, 9.807, 5.652], [1.266, 4.502, 5.259], [0.193, 8.676, 6.092], [6.893, 8.074, 11.609], [7.296, 5.158, 11.306], [7.51, 1.561, 9.729], [8.263, 4.363, 12.308], [7.624, 3.035, 15.2], [1.574, 9.859, 15.517], [4.541, 2.218, 10.75], [9.232, 6.901, 22.906], [2.214, 8.231, 12.386], [7.482, 9.654, 24.68], [5.735, 8.365, 24.3], [4.013, 10.483, 20.945], [2.236, 4.381, 22.716], [0.216, 8.529, 20.251], [3.986, 1.971, 24.738], [0.318, 10.089, 12.726], [6.296, 3.959, 14.902], [9.238, 10.407, 14.787], [9.238, 3.123, 24.304], [0.484, 0.537, 23.206], [5.74, 4.373, 22.72], [0.488, 1.971, 24.733], [2.576, 7.936, 19.878], [0.842, 4.547, 16.696], [3.991, 3.078, 20.615], [9.233, 8.366, 24.298], [9.23, 9.83, 20.624], [3.979, 9.656, 24.674], [7.483, 7.214, 24.727], [1.202, 2.891, 19.595], [6.386, 10.335, 18.578], [2.421, 5.373, 18.906], [5.461, 7.912, 20.063], [7.484, 5.782, 23.2], [7.613, 1.627, 18.385], [7.469, 0.373, 21.106], [4.397, 9.529, 17.145], [5.856, 9.745, 20.591], [6.708, 9.749, 15.959], [2.103, 9.796, 20.459], [3.981, 7.216, 24.726], [3.984, 4.411, 24.672], [2.318, 4.127, 20.6], [0.734, 6.804, 19.464], [0.48, 9.657, 24.671], [3.982, 5.784, 23.2], [0.797, 8.052, 15.804], [3.98, 5.601, 21.081], [7.488, 1.969, 24.741], [3.985, 0.537, 23.212], [0.486, 4.412, 24.668], [4.057, 6.698, 19.358], [5.738, 9.624, 22.721], [2.235, 6.904, 22.902], [5.738, 3.12, 24.307], [2.237, 1.652, 22.918], [0.362, 1.651, 16.43], [5.734, 6.898, 22.91], [7.901, 8.406, 20.208], [2.232, 9.627, 22.716], [9.236, 4.376, 22.716], [2.237, 3.123, 24.302], [5.737, 1.648, 22.925], [2.522, 5.567, 16.661], [4.9, 6.379, 14.815], [9.235, 1.652, 22.92], [7.486, 0.535, 23.213], [7.274, 5.598, 21.019], [9.219, 0.43, 18.896], [5.647, 5.396, 19.028], [2.233, 8.368, 24.296], [0.784, 5.606, 21.025], [5.677, 4.11, 20.617], [0.483, 5.786, 23.194], [7.489, 4.41, 24.674], [9.228, 9.627, 22.72], [7.4, 6.678, 19.373], [0.568, 0.921, 14.679], [0.484, 7.216, 24.722], [2.476, 1.556, 14.525], [8.007, 2.212, 13.809], [9.373, 6.137, 18.769], [0.483, 0.428, 21.091], [4.027, 4.234, 16.275], [1.291, 7.164, 17.476], [2.284, 6.85, 15.034], [1.846, 0.119, 18.69], [6.523, 7.766, 17.626], [7.414, 7.023, 15.012], [4.179, 3.039, 14.364], [4.138, 6.679, 17.312], [7.398, 5.26, 17.342], [4.099, 9.221, 14.203], [9.431, 8.31, 16.488], [9.503, 4.554, 17.305], [0.458, 1.508, 18.459], [6.681, 2.721, 19.64], [9.218, 2.936, 18.337], [8.865, 4.017, 15.479], [3.618, 10.433, 15.543], [5.5, 7.778, 12.368], [3.792, 7.469, 13.377], [8.241, 8.743, 14.861], [0.244, 8.262, 12.115], [8.028, 8.79, 12.548], [5.895, 5.798, 16.289], [1.785, 3.676, 11.546]]}, "structure_after_r2SCAN": {"cell_angstrom": [10.5, 10.5, 30.0], "elements": "O O Si O Si O O O O O Si Si O O O O O O O Si O O Si O O O O O Si O O O O Si O Si O Si O O Si O O O Si O O O Si O Si Si Si Si Si O O O O O O O O O Si Si Si Si O Si O Si O O O Hf O O O O O O O Hf Hf O O O O O Hf Hf O O O O O O Hf Hf O O Hf O Hf O O Hf Hf O Hf Hf O O Hf O Hf O O Hf O O O O O O Hf O Hf O O Hf O O O Hf O Hf Hf O O Hf Hf O O O O O O O O O O O U O O O O Zr Zr O O O Zr O Zr U U O U O", "tags": "1110110010000111110001001100101010111010100110110100000000110000011111112122121211122221112122111121111112211221122212222121222211221112112221121111111111111111111111111111", "positions_angstrom": [[4.311, 3.708, 10.264], [10.485, 3.886, 9.658], [2.074, 0.63, 9.52], [2.556, 7.418, 8.729], [0.55, 2.899, 10.89], [10.293, 2.584, 12.348], [2.048, 0.667, 7.902], [3.734, 3.728, 5.968], [1.661, 9.58, 9.875], [0.396, 8.59, 7.684], [4.088, 7.032, 8.378], [5.14, 9.681, 6.849], [4.251, 5.845, 7.291], [4.588, 2.187, 12.413], [7.569, 1.775, 16.331], [5.82, 5.108, 11.863], [0.104, 7.604, 10.011], [0.771, 6.17, 11.954], [7.866, 5.01, 7.579], [4.957, 4.532, 6.653], [5.914, 10.472, 8.051], [8.126, 0.079, 9.37], [1.022, 4.642, 8.542], [4.654, 8.32, 7.589], [6.007, 1.662, 10.185], [6.477, 8.824, 10.209], [7.579, 8.41, 7.88], [7.849, 2.363, 8.319], [8.668, 2.731, 12.365], [9.134, 9.117, 5.807], [2.936, 4.125, 14.2], [1.551, 3.405, 7.63], [7.225, 4.346, 9.908], [1.189, 8.236, 9.032], [4.823, 1.289, 15.627], [1.896, 5.269, 11.275], [10.252, 7.704, 13.856], [7.139, 3.821, 8.399], [3.383, 5.755, 11.764], [9.204, 5.132, 5.436], [4.606, 5.203, 10.81], [6.347, 9.361, 5.774], [3.873, 10.435, 6.176], [2.021, 5.292, 9.625], [6.203, 9.085, 17.057], [7.524, 7.031, 5.693], [7.735, 6.675, 11.118], [0.896, 1.509, 10.175], [2.306, 0.413, 6.318], [3.469, 1.152, 10.137], [7.704, 5.474, 6.031], [7.001, 9.549, 8.874], [0.225, 5.644, 5.824], [2.143, 3.384, 6.088], [7.676, 8.526, 6.254], [5.615, 3.677, 7.869], [6.231, 4.824, 5.624], [2.024, 1.841, 5.585], [4.82, 6.38, 9.689], [8.413, 2.041, 10.948], [0.423, 7.21, 5.368], [0.58, 5.734, 7.418], [1.295, 9.807, 5.652], [1.266, 4.502, 5.259], [0.193, 8.676, 6.092], [6.997, 8.081, 11.568], [7.337, 5.138, 11.305], [7.551, 1.545, 9.711], [8.295, 4.306, 12.292], [7.765, 2.723, 15.053], [1.441, 9.741, 15.509], [4.58, 2.167, 10.799], [9.673, 6.747, 22.475], [2.385, 8.268, 12.243], [7.923, 9.5, 24.248], [6.176, 8.211, 23.868], [4.448, 10.303, 20.503], [2.677, 4.227, 22.285], [0.676, 8.368, 19.807], [4.427, 1.817, 24.307], [0.499, 10.097, 12.691], [6.436, 3.68, 14.849], [9.301, 10.285, 14.756], [9.679, 2.968, 23.873], [0.924, 0.383, 22.774], [6.181, 4.219, 22.288], [0.929, 1.817, 24.302], [2.995, 7.786, 19.515], [1.024, 4.596, 16.39], [4.371, 2.919, 20.213], [9.674, 8.212, 23.867], [9.646, 9.571, 20.212], [4.42, 9.501, 24.243], [7.924, 7.06, 24.295], [1.556, 2.811, 19.234], [6.775, 10.092, 18.224], [2.794, 5.242, 18.507], [5.89, 7.686, 19.66], [7.925, 5.628, 22.768], [7.965, 1.357, 18.222], [7.898, 0.206, 20.631], [4.612, 9.194, 17.247], [6.28, 9.508, 20.21], [6.678, 9.565, 15.584], [2.577, 9.642, 20.003], [4.422, 7.062, 24.294], [4.425, 4.257, 24.24], [2.744, 4.006, 20.198], [1.113, 6.593, 19.063], [0.92, 9.502, 24.239], [4.423, 5.63, 22.768], [0.891, 7.867, 15.594], [4.407, 5.466, 20.637], [7.929, 1.815, 24.309], [4.425, 0.383, 22.78], [0.926, 4.258, 24.236], [4.424, 6.563, 18.926], [6.179, 9.47, 22.29], [2.676, 6.75, 22.47], [6.179, 2.965, 23.875], [2.678, 1.497, 22.486], [0.594, 1.683, 16.317], [6.174, 6.744, 22.478], [8.308, 8.19, 19.807], [2.672, 9.473, 22.285], [9.677, 4.222, 22.285], [2.678, 2.969, 23.871], [6.178, 1.494, 22.493], [2.79, 5.383, 16.153], [4.994, 6.0, 14.515], [9.676, 1.498, 22.489], [7.926, 0.38, 22.782], [7.666, 5.415, 20.56], [9.606, 0.123, 18.489], [6.018, 5.227, 18.508], [2.674, 8.214, 23.864], [1.194, 5.456, 20.641], [6.038, 3.978, 20.202], [0.924, 5.632, 22.763], [7.929, 4.256, 24.243], [9.669, 9.473, 22.288], [7.801, 6.48, 18.938], [0.633, 0.858, 14.599], [0.925, 7.062, 24.29], [2.566, 1.332, 14.496], [7.962, 1.975, 13.592], [9.762, 5.9, 18.415], [0.938, 0.304, 20.536], [4.268, 3.931, 16.305], [1.718, 7.076, 17.136], [2.364, 6.745, 14.651], [2.377, 0.028, 18.119], [6.832, 7.575, 17.203], [7.484, 6.89, 14.587], [4.189, 2.767, 14.519], [4.425, 6.522, 16.854], [7.833, 5.175, 16.869], [3.967, 9.098, 14.576], [9.515, 8.012, 16.249], [9.763, 4.232, 17.026], [0.775, 1.344, 18.316], [6.996, 2.532, 19.352], [9.526, 2.698, 18.219], [9.12, 3.57, 15.209], [3.446, 10.291, 16.037], [5.675, 7.915, 12.467], [3.901, 7.575, 13.421], [8.322, 8.615, 14.668], [0.395, 8.309, 11.99], [8.234, 8.813, 12.364], [6.146, 5.619, 15.999], [1.806, 3.678, 11.546]]}, "run_times": ["melt and quench of 2 cells with the learned potential PET-MAD, 64 runs (172 atoms): 4,223 to 6,069 s each on 4 vCPUs (AMD EPYC).", "r²SCAN relaxation, 127 runs (172 atoms): 439 to 5,403 s each on 16 vCPUs (AMD EPYC, Intel Xeon).", "HSE06 single point, 4 runs (172 atoms): 706 to 1,193 s each on 16 vCPUs (AMD EPYC, Intel Xeon)."]}